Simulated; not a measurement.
{"series": "Cl in place of O at the interface, for amorphous HfO₂ between electrodes, by the electrode", "what_changes": "the electrode", "about": "These values are gathered from the members' own records, and the series may have further members that aren't given here. A pair of members is compared in the methods that have both. The methods disagree on it if two put it in opposite orders, each by more than any stated margin, and it's otherwise too close to tell if one is within that margin. Signs are counted likewise. A percentage is null where the mean size is within the margin. Agreement between methods doesn't show that they're right.", "quantities": [{"quantity": "the formation energy at the electrode's Fermi level, with atoms from their elements, in eV", "methods_and_checks": ["Plane-wave PAW DFT, with waves that fade out about a cutoff of 510 eV and end at 561, a shifted 2×2×1 k-mesh and 0.2 eV of Gaussian smearing, extrapolated to none. The meta-GGA r²SCAN relaxed all the atoms, and so did the screened hybrid HSE06 for a defect that was put over 3.5 Å into the oxide. The other values, with the meta-GGA LAK's and the GGA PBEsol's, are single points on r²SCAN's structures. Each functional's last run had a search for lower electronic states, and a free spin unless a note says otherwise. A hybrid gives the oxide the widest gap of these, and is the least suited to the metal. Against 10 measured barriers for electrons, in stacks with stoichiometric interfaces, HSE06 was 1.34 eV off on average (42% of their size), mostly too low. That failed our check, as it did no better between like cases than predicting no change. Against 8 measured barriers for electrons, in stacks with oxidised interfaces, HSE06 was 0.80 eV off on average (25% of their size), mostly too low. That failed our check, as it did no better between like cases than predicting no change. A defect's shift of the barrier had the measured sign in 9 of 9 cases in HSE06, as a median over sites, though 7 of those medians were under 0.1 eV. No formation energy or size of a shift was checked. The members also differ in their sites' own bonding. Each stack has its own density, of 6 to 11 × 10¹³ defects per cm², and no energy is corrected to a lone defect."], "members": [{"member": "Pt(111), 2.1 Å from the electrode's outer plane at interface 1, where O115 had two Hf and one Pt", "note": "In r²SCAN O110 and O174 have moved in a chain, so in effect one O has left its site, 5.2 Å from the electrode's outer plane at interface 1, in the amorphous HfO₂, for a place 4.1 Å away and 2.0 Å from the electrode's outer plane at interface 1. So the values are of the defect together with that rearrangement. In r²SCAN the bonding also changed over 5 Å from the defect (5 bonds), which is particular to this model, and the bands' shifts include that dipole. Atoms there moved by up to 1.1 Å, so in another cell the energy could differ by half an eV or more. The barrier's shift is this form's, and not the defect's in general. In r²SCAN another form, in which no atom has left its site, is 0.48 eV higher, and at this cell's density shifts it by −0.15 eV instead of −0.43. With a free spin HSE06 makes a false magnet of this electrode (0.46 μB on its average atom), so its values here have no spin. With a free spin LAK makes a false magnet of this electrode (0.43 μB on its average atom), so its values here have no spin. ", "HSE06": 2.17, "LAK": 2.28, "r²SCAN": 2.13, "PBEsol": 1.99}, {"member": "Ru(0001), 1.9 Å from the electrode's outer plane at interface 1, where O120 had three Hf and one Ru", "note": "In r²SCAN Hf167 has left its site, 2.7 Å from the electrode's outer plane at interface 1, for a place 2.0 Å away and 3.2 Å from the electrode's outer plane at interface 1, in the amorphous HfO₂. So the values are of the defect together with that rearrangement. In r²SCAN the bonding also changed over 5 Å from the defect (17 bonds), which is particular to this model, and the bands' shifts include that dipole. Atoms there moved by up to 1.2 Å, so in another cell the energy could differ by half an eV or more. The barrier's shift is this form's, and not the defect's in general. In r²SCAN another form, in which no atom has left its site, is 0.32 eV higher, and at this cell's density shifts it by +0.23 eV instead of +0.00. With a free spin HSE06 makes a false magnet of this electrode (0.26 μB on its average atom), so its values here have no spin. In LAK the spins of far atoms differ from the clean stack's, which adds noise to that energy. ", "HSE06": 2.52, "LAK": 3.18, "r²SCAN": 2.69, "PBEsol": 2.34}, {"member": "TaN(001) with 4.8 more O per nm², 2.0 Å from the electrode's outer plane at interface 1, where O263 had two Hf and one Ta", "HSE06": 3.33, "LAK": 3.69, "r²SCAN": 3.43, "PBEsol": 3.2}, {"member": "TaN(001), 2.0 Å from the electrode's outer plane at interface 1, where O193 had three Hf and one Ta", "HSE06": 4.31, "LAK": 4.84, "r²SCAN": 4.39, "PBEsol": 3.97}, {"member": "TiN(001) with 5.2 more O per nm², 2.3 Å from the electrode's outer plane at interface 1, where O287 had one Hf and one Ti", "note": "In r²SCAN this glass's bands lie about 0.3 eV higher in its middle than near its faces, which a charged defect feels, and which the given edges average out. ", "HSE06": 1.22, "LAK": 1.38, "r²SCAN": 1.2, "PBEsol": 1.0}, {"member": "TiN(001), 2.4 Å from the electrode's outer plane at interface 1, where O150 had two Hf and one Ti", "note": "In r²SCAN the bonding also changed over 5 Å from the defect (6 bonds), which is particular to this model, and the bands' shifts include that dipole. ", "HSE06": 4.6, "LAK": 5.16, "r²SCAN": 4.62, "PBEsol": 4.07}, {"member": "Ti₃AlC(001), 1.9 Å from the electrode's outer plane at interface 1, where O237 had two Hf and one Al", "note": "In r²SCAN the bonding also changed over 5 Å from the defect (Hf130–O248), which is particular to this model, and the bands' shifts include that dipole. In r²SCAN and PBEsol the oxide's inner atoms hold a little charge at the Fermi level, in the tails of the electrode's states or in states of their own. With a free spin HSE06 makes a false magnet of this electrode (0.10 μB on its average atom), so its values here have no spin. In LAK the spins of far atoms differ from the clean stack's, which adds noise to that energy.", "HSE06": 4.16, "LAK": 4.45, "r²SCAN": 4.21, "PBEsol": 3.84}, {"member": "W(110) with 6.2 more O per nm², 1.6 Å from the electrode's outer plane at interface 1, where O97 had two W and one Hf", "note": "In r²SCAN the bonding also changed over 5 Å from the defect (W79–O134), which is particular to this model, and the bands' shifts include that dipole. ", "HSE06": 4.84, "LAK": 5.17, "r²SCAN": 4.74, "PBEsol": 4.29}], "agreement": {"margin": 0.05, "all methods": {"on_each_member's_sign": {"agree": 8, "disagree": 0}, "on_each_pair's_order": {"agree": 27, "disagree": 0, "too_close_to_tell": 1}}, "LAK against HSE06": {"on_each_member's_sign": {"agree": 8, "disagree": 0}, "on_each_pair's_order": {"agree": 27, "disagree": 0, "too_close_to_tell": 1}, "mean_difference": 0.375, "mean_absolute_difference_as_percent_of_the_mean_size": 11.0, "mean_absolute_difference_in_changes_between_members_as_percent_of_their_mean_size": 15.1}, "r²SCAN against HSE06": {"on_each_member's_sign": {"agree": 8, "disagree": 0}, "on_each_pair's_order": {"agree": 28, "disagree": 0}, "mean_difference": 0.0325, "mean_absolute_difference_as_percent_of_the_mean_size": 2.1, "mean_absolute_difference_in_changes_between_members_as_percent_of_their_mean_size": 6.7}, "PBEsol against HSE06": {"on_each_member's_sign": {"agree": 8, "disagree": 0}, "on_each_pair's_order": {"agree": 28, "disagree": 0}, "mean_difference": -0.306, "mean_absolute_difference_as_percent_of_the_mean_size": 9.0, "mean_absolute_difference_in_changes_between_members_as_percent_of_their_mean_size": 12.1}}}, {"quantity": "the shift of the electron barrier at the nearer interface, scaled in proportion to 10¹⁴ defects per cm², in eV", "methods_and_checks": ["Plane-wave PAW DFT, with waves that fade out about a cutoff of 510 eV and end at 561, a shifted 2×2×1 k-mesh and 0.2 eV of Gaussian smearing, extrapolated to none. The meta-GGA r²SCAN relaxed all the atoms, and so did the screened hybrid HSE06 for a defect that was put over 3.5 Å into the oxide. The other values, with the meta-GGA LAK's and the GGA PBEsol's, are single points on r²SCAN's structures. Each functional's last run had a search for lower electronic states, and a free spin unless a note says otherwise. A hybrid gives the oxide the widest gap of these, and is the least suited to the metal. Against 10 measured barriers for electrons, in stacks with stoichiometric interfaces, HSE06 was 1.34 eV off on average (42% of their size), mostly too low. That failed our check, as it did no better between like cases than predicting no change. Against 8 measured barriers for electrons, in stacks with oxidised interfaces, HSE06 was 0.80 eV off on average (25% of their size), mostly too low. That failed our check, as it did no better between like cases than predicting no change. A defect's shift of the barrier had the measured sign in 9 of 9 cases in HSE06, as a median over sites, though 7 of those medians were under 0.1 eV. No formation energy or size of a shift was checked. The members also differ in their sites' own bonding. Each stack has its own density, of 6 to 11 × 10¹³ defects per cm², and no energy is corrected to a lone defect."], "members": [{"member": "Pt(111), 2.1 Å from the electrode's outer plane at interface 1, where O115 had two Hf and one Pt", "note": "In r²SCAN O110 and O174 have moved in a chain, so in effect one O has left its site, 5.2 Å from the electrode's outer plane at interface 1, in the amorphous HfO₂, for a place 4.1 Å away and 2.0 Å from the electrode's outer plane at interface 1. So the values are of the defect together with that rearrangement. In r²SCAN the bonding also changed over 5 Å from the defect (5 bonds), which is particular to this model, and the bands' shifts include that dipole. Atoms there moved by up to 1.1 Å, so in another cell the energy could differ by half an eV or more. The barrier's shift is this form's, and not the defect's in general. In r²SCAN another form, in which no atom has left its site, is 0.48 eV higher, and at this cell's density shifts it by −0.15 eV instead of −0.43. With a free spin HSE06 makes a false magnet of this electrode (0.46 μB on its average atom), so its values here have no spin. With a free spin LAK makes a false magnet of this electrode (0.43 μB on its average atom), so its values here have no spin. ", "HSE06": -0.46, "LAK": -0.44, "r²SCAN": -0.43, "PBEsol": -0.39}, {"member": "Ru(0001), 1.9 Å from the electrode's outer plane at interface 1, where O120 had three Hf and one Ru", "note": "In r²SCAN Hf167 has left its site, 2.7 Å from the electrode's outer plane at interface 1, for a place 2.0 Å away and 3.2 Å from the electrode's outer plane at interface 1, in the amorphous HfO₂. So the values are of the defect together with that rearrangement. In r²SCAN the bonding also changed over 5 Å from the defect (17 bonds), which is particular to this model, and the bands' shifts include that dipole. Atoms there moved by up to 1.2 Å, so in another cell the energy could differ by half an eV or more. The barrier's shift is this form's, and not the defect's in general. In r²SCAN another form, in which no atom has left its site, is 0.32 eV higher, and at this cell's density shifts it by +0.23 eV instead of +0.00. With a free spin HSE06 makes a false magnet of this electrode (0.26 μB on its average atom), so its values here have no spin. In LAK the spins of far atoms differ from the clean stack's, which adds noise to that energy. ", "HSE06": -0.01, "LAK": 0.0, "r²SCAN": 0.0, "PBEsol": -0.01}, {"member": "TaN(001) with 4.8 more O per nm², 2.0 Å from the electrode's outer plane at interface 1, where O263 had two Hf and one Ta"}, {"member": "TaN(001), 2.0 Å from the electrode's outer plane at interface 1, where O193 had three Hf and one Ta", "HSE06": -0.34, "LAK": -0.3, "r²SCAN": -0.28}, {"member": "TiN(001) with 5.2 more O per nm², 2.3 Å from the electrode's outer plane at interface 1, where O287 had one Hf and one Ti", "note": "In r²SCAN this glass's bands lie about 0.3 eV higher in its middle than near its faces, which a charged defect feels, and which the given edges average out. ", "HSE06": -0.06, "LAK": -0.05, "r²SCAN": -0.05, "PBEsol": -0.03}, {"member": "TiN(001), 2.4 Å from the electrode's outer plane at interface 1, where O150 had two Hf and one Ti", "note": "In r²SCAN the bonding also changed over 5 Å from the defect (6 bonds), which is particular to this model, and the bands' shifts include that dipole. ", "PBEsol": -0.09}, {"member": "Ti₃AlC(001), 1.9 Å from the electrode's outer plane at interface 1, where O237 had two Hf and one Al", "note": "In r²SCAN the bonding also changed over 5 Å from the defect (Hf130–O248), which is particular to this model, and the bands' shifts include that dipole. In r²SCAN and PBEsol the oxide's inner atoms hold a little charge at the Fermi level, in the tails of the electrode's states or in states of their own. With a free spin HSE06 makes a false magnet of this electrode (0.10 μB on its average atom), so its values here have no spin. In LAK the spins of far atoms differ from the clean stack's, which adds noise to that energy.", "HSE06": -0.06, "LAK": -0.03, "r²SCAN": -0.04, "PBEsol": -0.03}, {"member": "W(110) with 6.2 more O per nm², 1.6 Å from the electrode's outer plane at interface 1, where O97 had two W and one Hf", "note": "In r²SCAN the bonding also changed over 5 Å from the defect (W79–O134), which is particular to this model, and the bands' shifts include that dipole. ", "HSE06": -0.15, "LAK": -0.14, "PBEsol": -0.11}]}]}